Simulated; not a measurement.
{"formula": "Ti4SnS8", "space_group": "R-3m", "property": "electric field gradients and quadrupole couplings", "method": {"name": "r²SCAN", "program": "dft", "known_error": "In our tests on 74 crystals, none a known magnet or with a U, 83 quadrupole couplings lay typically 10% from the measured ones, but small ones can be far off, and in four salts with nearly degenerate d orbitals Fe's Mössbauer splittings were mostly 1.6 to 3 times too large."}, "notes": ["The gradients are for atoms at rest. Vzz is the tensor's principal value of largest size. A coupling is the size of eQVzz/h, for the isotope's tabulated quadrupole moment Q (Stone, IAEA, INDC(NDS)-0833, 2021). A site's number counts its element's sites in the structure's order.", "Spin–orbit coupling is left out, which can move the gradients at and beside Sn. In our tests it moved some heavy elements' by next to nothing, and Bi's in Bi₂Se₃ by over half.", "The gradients are those of the magnetic state, whose order, uneven filling of the orbitals or slight distortion can give a site a gradient or an asymmetry that the structure's symmetry forbids. Where it makes a site's atoms differ, the largest is given. An NQR line leaves out the hyperfine field of that order, which would split it.", "The remaining notes are on the crystal's structure and ground state.", "Without a U, r²SCAN can turn an insulating sulfide or selenide with moments into a metal, as r²SCAN did GaV₄S₈ in our tests, though most such metals had no gap in HSE06 either."], "caution": "Some of these results are doubtful; see the notes after them.", "values": {"sites": {"Ti1": {"Vzz_1e21_V_per_m2": -1.79, "asymmetry": 0.0, "Vzz_axis": "along c", "isotope": "49Ti", "quadrupole_coupling_size_MHz": 10.7, "highest_NQR_line_MHz": 2.29}, "Ti2": {"Vzz_1e21_V_per_m2": -2.27, "asymmetry": 0.0, "Vzz_axis": "along c", "isotope": "49Ti", "quadrupole_coupling_size_MHz": 13.5, "highest_NQR_line_MHz": 2.9}, "Sn": {"Vzz_1e21_V_per_m2": -4.24, "asymmetry": 0.0}, "S1": {"Vzz_1e21_V_per_m2": -1.37, "asymmetry": 0.0, "isotope": "33S", "quadrupole_coupling_size_MHz": 2.3, "highest_NQR_line_MHz": 1.15}, "S2": {"Vzz_1e21_V_per_m2": 4.03, "asymmetry": 0.26, "isotope": "33S", "quadrupole_coupling_size_MHz": 6.76, "highest_NQR_line_MHz": 3.41}}}, "structure": {"cell": {"a": 6.872, "c": 20.342}, "sites": [["Ti", "3a", 0, 0, 0], ["Ti", "9e", 0.5, 0, 0], ["Sn", "3b", 0, 0, 0.5], ["S", "6c", 0, 0, 0.2645], ["S", "18h", 0.1664, 0.8336, 0.0709]], "relaxed_in": "r²SCAN", "starting_structure": "a calculated one from the Alexandria database"}, "ground_state": {"method": "r²SCAN", "program": "dft", "energy_above_hull_meV_per_atom": 15, "magnetic_order": "ferromagnetic", "kind_of_order_is_decided_in_this_method": false}, "notes_on_the_results": {"notes": ["At Sn, S1 and S2, a coarser mesh of k-points may change the gradient by up to a quarter, or by 0.04 × 10²¹ V/m² where it is small.", "The remaining notes are on the crystal's structure and ground state.", "The magnetic order is undecided, since the lowest states are too close to rank with confidence. DFT often gives a metal weak moments that the real one lacks, so this one's may not be real."]}, "run_times": {"this_property": ["r²SCAN single point with electric field gradients, 2 runs (13 atoms, spin-polarised): 31 s (7×7×7 k-mesh) and 56 s (800 k-points) on 16 vCPUs (AMD EPYC)."]}}